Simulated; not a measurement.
{"step": "Ti(NH3)Br2* → Ti(NH2)Br2* + H*", "face": "TiN(100)", "about": "Part of a network of reactions for the thermal atomic layer deposition of TiN on itself. The slab was cut from the crystal at rev-vdW-DF2's lattice (a = 4.230 Å), and is 6.4 Å thick, with its lowest 50% of atoms held and N and Ti outermost. In rev-vdW-DF2 it had the lowest surface energy of 6 endings with the film's own formula, of 6 low-index faces that aren't polar, each in its smallest cell. In rev-vdW-DF2's tests of this slab with Cl, CO and an adatom, a finer k-mesh than the energies' moved an energy of adsorption by up to 0.03 eV (1.4%), a wider cell (where the site was the same) by 0.010 eV (0.5%), and more held layers by 0.12 eV (6.2%), where the percentages are of those energies' mean size. Its low work function can bring the program's warning of density in the vacuum, but 7.5 Å more vacuum moved the energies of NH₃, NH₂ and Br by under 0.001 eV (0.1% of their binding). Vibrations are taken on a rigid slab, so by the reduced mass the stretch of a bond to one of its N, other than H's, can be a quarter or more too low.", "method": "Plane-wave PAW DFT in our DFT code. rev-vdW-DF2 made the structures and vibrations, from starts that learned potentials proposed, and r²SCAN+rVV10, optB88-vdW and RPBE are single points on those structures. optB88-vdW is close kin to rev-vdW-DF2, so their agreement shows little, and RPBE has no dispersion, so it binds large fragments too weakly. A star marks what is adsorbed. Each fragment is alone in its cell on a clean face, where a film that grows is crowded and rough. Energies are electronic, with no zero-point energy unless they say so. The slab is Ti48N48, with its lowest 48 atoms held, in a cell of 1.07 nm² by 25 Å, with a dipole correction. Its k-mesh is 2×2 shifted for structures and 3×3 for energies, which are extrapolated from a Gaussian smearing of 0.2 eV. Each energy had a search for lower electronic states. rev-vdW-DF2's also tested for a magnet, and the other methods have spin only where it found one. Wavenumbers are with the slab held still, so by the reduced mass the stretch of a bond to one of its atoms is too low, by up to about half where that atom is much the lighter. Reactants and products are each at their lowest found, and apart, from runs that aren't among those timed here. Atoms count as bonded within 1.22 times the sum of their covalent radii plus 0.1 Å, and hollows of different stacking aren't told apart.", "search": "The learned potential PET-MAD began 18 scans and 40 guesses with the bonds half made, and refined the lowest, which it also tried at 24 other places. Another learned potential climbed from 32 copies of the lowest tops. DFT tried 2 of the lowest paths, and a lower one may exist. Moves between sites and conformers are taken to be faster than the step. One calculator jumped between all these structures, which is the likely cause of any warning on its trajectory's energy.", "known_errors": ["Against 15 barriers of small molecules on Ru, Rh, Ir and NiAl, derived from measurements (three are those of functionals that match molecular beams, one of them RPBE), the mean absolute error was 0.41 eV (46% of the mean size) in rev-vdW-DF2, 0.50 (55%) in r²SCAN+rVV10, 0.35 (39%) in optB88-vdW and 0.16 (18%) in RPBE. On average rev-vdW-DF2 put the 7 from the gas 0.56 eV (77%) too low, the 5 splittings on the surface 0.29 eV (31%) too low and the 3 recombinations 0.28 eV (22%) too high. In rev-vdW-DF2, 29 differences between them of over 0.2 eV (0.87 on average) were 58% off, and 86% had the right sign. So rev-vdW-DF2 missed our pass mark (0.2 eV and 25%, with differences under 50% off and 85% right in sign). RPBE met it. Trends between faces are barely tested. No measured case had a halogen, a precursor or a large ligand, or was on Mo or a silicide.", "In all 26 whole reactions that were checked against tabulated enthalpies (of metal halides, carbonyls and RuO₄), all four methods put the way from the gaseous precursor to the film too far uphill, by a mean 1.6 to 1.9 eV a molecule (47% to 57% of the mean size). Their spread doesn't show this error, and how it's shared among the steps is unknown.", "A random 162 steps were searched again on PET-MAD alone, about three times as hard and from another seed. In rev-vdW-DF2 its top was over 0.1 eV lower (about 14% of a typical barrier) in 24, and that much higher in 11. Only 10 of the lower ones were converged saddles that lead to the products, and those were at most 0.5 eV lower.", "As a test of the program alone, VASP made r²SCAN+rVV10 single points on the same structures for 1099 steps of smaller fragments without spin. Its barriers differed from our DFT code's by a mean 0.004 eV (0.6% of their mean size), and by at most 0.03."], "outcome": "The top is a saddle that was converged on DFT's forces, with a negative curvature along its mode. DFT relaxations from its two sides gave the structures before and after it. Those could stop at 0.05 eV/Å, so either may be a shelf and no true minimum.", "top_above_the_reactants_eV": {"rev-vdW-DF2": 0.59, "r²SCAN+rVV10": 0.59, "optB88-vdW": 0.66, "RPBE": 0.84, "range": "0.25 eV, 37% of their mean size (0.07 eV without RPBE)"}, "reaction_energy_eV": {"rev-vdW-DF2": -0.4, "r²SCAN+rVV10": -0.54, "optB88-vdW": -0.47, "RPBE": -0.24, "range": "0.30 eV, 73% of their mean size (0.14 eV without RPBE)", "signs": "agree"}, "rates": {"about": "By transition-state theory, at kT/h over the highest in free energy of the top and the two sides, with no tunnelling, diffusion or count of equivalent paths. Where two fragments meet, a constant is per site, and is to be multiplied by both coverages. The adsorbate's atoms vibrate harmonically on a rigid slab, with imaginary modes and those under 50 cm⁻¹ raised to that, which understates the entropy of what is loosely bound.", "°C": [200, 300, 400], "forward": {"rev-vdW-DF2_zero_point_change_to_the_top_eV": -0.15, "rev-vdW-DF2_prefactor_over_the_top_at_300_°C_per_s": "1.1e+12", "log10_rate_constant_per_s": {"rev-vdW-DF2": [7.3, 8.1, 8.7], "r²SCAN+rVV10": [7.3, 8.1, 8.7], "optB88-vdW": [6.5, 7.5, 8.2], "RPBE": [4.7, 5.9, 6.9], "range": [2.6, 2.2, 1.8], "range_without_RPBE": [0.8, 0.6, 0.5]}}, "backward": {"rev-vdW-DF2_zero_point_change_to_the_top_eV": 0.03, "rev-vdW-DF2_prefactor_over_the_top_at_300_°C_per_s": "5.2e+12", "log10_rate_constant_per_s": {"rev-vdW-DF2": [1.8, 3.7, 5.1], "r²SCAN+rVV10": [0.3, 2.5, 4.0], "optB88-vdW": [0.3, 2.5, 4.0], "RPBE": [0.9, 3.0, 4.4], "range": [1.5, 1.2, 1.1], "range_without_RPBE": [1.5, 1.2, 1.1]}}}, "in_rev-vdW-DF2": {"apart": {"Ti(NH3)Br2*": "Ti to 1 N and 4 Ti; Br to 1 Ti (×2)", "Ti(NH2)Br2*": "Ti to 1 N and 4 Ti; Br to 1 Ti (×2); N to 1 Ti", "H*": "H to 1 Ti"}, "along_the_path": {"before": {"eV_against_the_top_on_the_structures_mesh": -0.55, "parting_N4–H5_Å": 1.02, "bonded": "Ti to 1 N and 4 Ti; Br to 1 Ti (×2)"}, "top": {"eV_against_the_top_on_the_structures_mesh": 0.0, "parting_N4–H5_Å": 1.35, "bonded": "Ti to 1 N and 4 Ti; Br to 1 Ti (×2); N to 1 Ti; H to 1 N and 1 Ti"}, "after": {"eV_against_the_top_on_the_structures_mesh": -0.52, "parting_N4–H5_Å": 2.29, "bonded": "Ti to 1 N and 4 Ti; Br to 1 Ti (×2); N to 1 Ti; H to 1 N"}}, "at_the_top": {"bonds_to_the_slab_Å": {"Ti1–N(s)": [1.95], "Ti1–Ti(s)": [2.62, 3.02, 3.02, 3.4], "Br2–Ti(s)": [2.84], "Br3–Ti(s)": [2.84], "N4–Ti(s)": [2.31], "H5–N(s)": [1.35], "H5–Ti(s)": [1.97]}, "own_bonds_Å": {"Ti1–Br2": 2.47, "Ti1–Br3": 2.48, "Ti1–N4": 2.16, "N4–H5": 1.35, "N4–H6": 1.03, "N4–H7": 1.03}, "bader_charge_e": 0.08, "bader_charges_e": {"Ti1": 1.5, "Br2": -0.66, "Br3": -0.66, "N4": -1.22, "H5": 0.41, "H6": 0.36, "H7": 0.36}, "work_function_eV": {"clean": 3.17, "with_it": 3.49}, "d_band_centre_of_the_bonded_atoms_when_clean_eV": 0.79, "moment_of_the_cell_μB": 0.39, "largest_move_of_a_slab_atom_Å": 0.12, "wavenumbers_cm-1": "1333i 42 47 61 82 88 123 131 181 305 308 399 434 509 663 755 1296 1462 1539 3300 3385", "structure_Å": "Ti1 0.00 0.00 1.94; Br2 2.33 -0.05 2.77; Br3 -2.14 -0.94 2.77; N4 -0.43 2.11 2.17; H5 -0.62 3.06 1.24; H6 0.33 2.51 2.73; H7 -1.30 2.18 2.72; Ti(s) -2.06 -0.92 -0.07; Ti(s) -0.33 1.63 -0.09; Ti(s) 2.25 -0.06 -0.07; Ti(s) 0.51 -2.63 -0.15; N(s) 0.09 -0.48 0.06; N(s) -0.74 3.72 0.07"}}, "run_times": ["a search for a fragment's poses with the learned potential PET-MAD (103 atoms): 361 s on 16 vCPUs (AMD EPYC).", "a search for a step's saddles with the learned potential PET-MAD (103 atoms): 321 s on 16 vCPUs (AMD EPYC).", "rev-vdW-DF2 search for a saddle and its ends in our DFT code, with the learned potential PET-MAD choosing the steps (103 atoms): 3,415 s on 16 vCPUs (Intel Xeon).", "rev-vdW-DF2 relaxation of a slab in our DFT code (96 atoms): 72 s on 16 vCPUs (Intel Xeon).", "rev-vdW-DF2 single point on a slab in our DFT code, with a search for lower electronic states, 2 runs (96 atoms): 53 to 339 s each on 16 vCPUs (AMD EPYC, Intel Xeon).", "r²SCAN+rVV10 single point on a slab in our DFT code, with a search for lower electronic states (96 atoms): 141 s on 16 vCPUs (AMD EPYC).", "optB88-vdW single point on a slab in our DFT code, with a search for lower electronic states (96 atoms): 53 s on 16 vCPUs (AMD EPYC).", "RPBE single point on a slab in our DFT code, with a search for lower electronic states (96 atoms): 125 s on 16 vCPUs (Intel Xeon).", "searches for saddles and their ends with a learned potential, and not DFT (103 atoms): 20 s on one shared H100.", "rev-vdW-DF2 single point on a slab in our DFT code, with a search for lower electronic states (103 atoms): 691 s on 32 vCPUs (Intel Xeon).", "r²SCAN+rVV10 single point on a slab in our DFT code, with a search for lower electronic states (103 atoms): 503 s on 32 vCPUs (Intel Xeon).", "optB88-vdW single point on a slab in our DFT code, with a search for lower electronic states (103 atoms): 507 s on 32 vCPUs (Intel Xeon).", "RPBE single point on a slab in our DFT code, with a search for lower electronic states (103 atoms): 434 s on 32 vCPUs (Intel Xeon).", "rev-vdW-DF2 force constants of an adsorbate by finite differences in our DFT code, 2 runs (103 atoms): 877 to 1,214 s each on 16 vCPUs (AMD EPYC, Intel Xeon)."]}